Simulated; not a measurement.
{"formula": "RuGe", "space_group": "P2_13", "property": "Pockels effect", "method": {"name": "r²SCAN perturbation theory for χ⁽²⁾, the Raman tensors, the Born charges and the vibrations at Γ, in a clamped cell at 0 K and at low optical frequency", "program": "The DFT code, with our own scripts for combining those by Veithen, Gonze and Ghosez's formula", "known_error": "The error of these figures isn't known, since our tests against measurement counted no such run."}, "notes": ["A direction in square brackets is a lattice vector's.", "The remaining notes are on the crystal's structure and ground state.", "In an intermetallic compound, boride, carbide or silicide of a transition metal, the gap in r²SCAN can be too wide as well as too narrow."], "caution": "Some of these results are doubtful; see the notes after them.", "values": {"largest_r_pm_per_V": null, "largest_n3r_pm_per_V": null, "largest_n3r_over_the_permittivity_along_the_field_pm_per_V": null}, "structure": {"cell": {"a": 4.854}, "sites": [["Ru", "4a", 0.3727, 0.3727, 0.3727], ["Ge", "4a", 0.6639, 0.6639, 0.6639]], "relaxed_in": "r²SCAN", "starting_structure": "a calculated one from the Materials Project"}, "ground_state": {"method": "r²SCAN", "program": "dft", "energy_above_hull_meV_per_atom": 7, "magnetic_order": "none"}, "notes_on_the_results": {"notes": ["This run failed a check, so its figures are only in these notes, as calculated, and aren't given as values. In r²SCAN the gap is only 0.18 eV, which is too small for us to rely on a response of third order. In r²SCAN the least direct gap is only 0.29 eV, which is too small for us to rely on a response of third order. The program's own bound on the numerical error of its third-order response, in r²SCAN, stayed over a quarter of the largest entry on the meshes that were tried. In r²SCAN the least direct gap is only 0.29 eV, which is too small for us to rely on the response to a field.", "The electrons' response keeps r²SCAN's own gap, which is about 0.2 eV on its k-mesh, though a mesh can miss the band edges. The cell is clamped, as above its acoustic resonances, so the part that a piezoelectric strain adds is left out.", "r in pm/V, with its electrons' and its ions' parts in brackets, and x, y and z along a, b and c: r₄₁ = −17.5 (−17.3, −0.14), and symmetry gives the rest.", "The largest coefficient for any polarisation of the light and direction of the field is 20.2 pm/V, for light polarised along [111] and a field along [111]. The clamped permittivity along that field is 60.3.", "Of that coefficient, taken as positive, the electrons give +20.0 pm/V and the ions +0.16. The ions' largest parts come from the vibrations at 138 cm⁻¹ (+0.89 pm/V, with its kinetic energy 53% on Ge and 47% on Ru) and 225 cm⁻¹ (−0.75 pm/V, with 66% on Ru and 34% on Ge).", "The electrons' refractive index n at low frequency is 6.546. A field E changes the refractive index n by −n³rE/2.", "The product n³r reaches 5658 pm/V, for about the same light and field as r.", "The ratio of n³r to the clamped permittivity along the field reaches 93.8 pm/V, for about the same light and field as r.", "The k-points, the basis and the real-space grids leave an error of up to about 72% of the largest entry of χ⁽²⁾ or of the Raman tensors. That is the program's own bound, whose part from the k-points was 2 to 25 times the true error in our tests.", "The remaining notes are on the crystal's structure and ground state.", "Learned potentials relaxed some other structures of this formula and put them higher, and DFT didn't calculate them, so one may still be lower."]}, "run_times": {"this_property": ["r²SCAN DFPT Raman tensors and χ⁽²⁾ with their ground state, 2 runs (8 atoms, 8×8×8 k-mesh for the field's response in a reduced basis): 5.7 min (5×5×5 k-mesh) and 6.9 min (7×7×7 k-mesh) on 16 vCPUs (AMD EPYC).", "r²SCAN DFPT Γ-point phonons, permittivity and Born charges with their ground state (8 atoms, 432 k-points, 432-point k-mesh for the field's response in a reduced basis): 3.0 min on 16 vCPUs (AMD EPYC).", "Together these used 4.2 vCPU-hours."]}}